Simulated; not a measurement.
{"formula": "SrSbAs", "space_group": "Pm", "property": "electric field gradients and quadrupole couplings", "method": {"name": "r²SCAN+rVV10", "program": "dft", "known_error": "These runs use's own PAW data, which differ from the ground state's."}, "notes": ["The gradients are for atoms at rest. Vzz is the tensor's principal value of largest size. A coupling is the size of eQVzz/h, for the isotope's tabulated quadrupole moment Q (Stone, IAEA, INDC(NDS)-0833, 2021). A site's number counts its element's sites in the structure's order.", "Spin–orbit coupling is left out, which can move the gradients at and beside Sb. In our tests it moved some heavy elements' by next to nothing, and Bi's in Bi₂Se₃ by over half."], "caution": "The crystal's structure or ground state is in some doubt; see the notes after the results.", "structure": {"cell": {"a": 4.785, "b": 4.055, "c": 9.024, "beta": 99.79}, "sites": [["Sr", "1a", 0, 0, 0], ["Sr", "1b", 0.1974, 0.5, 0.4399], ["Sb", "1a", 0.4297, 0, 0.7403], ["Sb", "1b", 0.5484, 0.5, 0.1302], ["As", "1a", 0.6671, 0, 0.3335], ["As", "1b", 0.7819, 0.5, 0.7015]], "relaxed_in": "r²SCAN+rVV10", "starting_structure": "a calculated one from the Alexandria database"}, "values": {"sites": {"Sr1": {"Vzz_1e21_V_per_m2": 1.99, "asymmetry": 0.17, "isotope": "87Sr", "quadrupole_coupling_size_MHz": 14.7, "highest_NQR_line_MHz": 2.44}, "Sr2": {"Vzz_1e21_V_per_m2": 1.55, "asymmetry": 0.18, "isotope": "87Sr", "quadrupole_coupling_size_MHz": 11.4, "highest_NQR_line_MHz": 1.9}, "Sb1": {"Vzz_1e21_V_per_m2": -45.3, "asymmetry": 0.4, "isotope": "121Sb", "quadrupole_coupling_size_MHz": 595, "highest_NQR_line_MHz": 173}, "Sb2": {"Vzz_1e21_V_per_m2": -53.1, "asymmetry": 0.17, "isotope": "121Sb", "quadrupole_coupling_size_MHz": 697, "highest_NQR_line_MHz": 208}, "As1": {"Vzz_1e21_V_per_m2": -30.2, "asymmetry": 0.06, "Vzz_axis": "at 90° to its shortest bond (to Sb)", "isotope": "75As", "quadrupole_coupling_size_MHz": 227, "highest_NQR_line_MHz": 114}, "As2": {"Vzz_1e21_V_per_m2": -26.2, "asymmetry": 0.33, "Vzz_axis": "at 89° to its shortest bond (to Sb)", "isotope": "75As", "quadrupole_coupling_size_MHz": 197, "highest_NQR_line_MHz": 100}}}, "ground_state": {"method": "r²SCAN+rVV10", "program": "dft", "energy_above_hull_meV_per_atom": 37, "magnetic_order": "none"}, "notes_on_the_results": {"notes": ["By Löwdin's projections in the DFT code, As1's p orbital along the axis of Vzz holds 1.52 electrons, and the two across it 1.04 each on average; As2's p orbital along the axis of Vzz holds 1.48 electrons, and the two across it 1.05 each on average. These counts move charge from anions to cations, so they compare only between sites with like neighbours, and to about 0.03 electron. In our tests such counts followed large changes of a gradient, but not always those of about 10%.", "At Sr1, Sr2, Sb1 and Sb2, a coarser mesh of k-points may change the gradient by up to a quarter, or by 0.04 × 10²¹ V/m² where it is small.", "The remaining notes are on the crystal's structure and ground state.", "The crystal lies 37 meV per atom above another structure of this formula, one from Alexandria in space group P2_1/m.", "The ground state's bands, in r²SCAN+rVV10, touch or overlap only slightly, and that functional can close a real gap."]}, "run_times": {"this_property": ["r²SCAN+rVV10 single point with electric field gradients (6 atoms, 2,366 k-points): 2.3 min on 4 vCPUs (Intel Xeon).", "r²SCAN+rVV10 single point with electric field gradients on a coarser k-mesh as a check (6 atoms, 1,040 k-points): 78 s on 4 vCPUs (Intel Xeon).", "r²SCAN+rVV10 single point (6 atoms, 224 k-points): 43 s on 4 vCPUs (Intel Xeon).", "Together these used 17 vCPU-minutes."]}}